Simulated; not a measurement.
{"formula": "MnFeSi4", "space_group": "P4/mmm", "property": "electric field gradients and quadrupole couplings", "method": {"name": "r²SCAN", "program": "dft", "known_error": "In our tests on 74 crystals, none a known magnet or with a U, 83 quadrupole couplings lay typically 10% from the measured ones, but small ones can be far off, and in four salts with nearly degenerate d orbitals Fe's Mössbauer splittings were mostly 1.6 to 3 times too large."}, "notes": ["The gradients are for atoms at rest. Vzz is the tensor's principal value of largest size. A coupling is the size of eQVzz/h, for the isotope's tabulated quadrupole moment Q (Stone, IAEA, INDC(NDS)-0833, 2021). A site's number counts its element's sites in the structure's order.", "The gradients are those of the magnetic state, whose order, uneven filling of the orbitals or slight distortion can give a site a gradient or an asymmetry that the structure's symmetry forbids. Where it makes a site's atoms differ, the largest is given. An NQR line leaves out the hyperfine field of that order, which would split it.", "The remaining notes are on the crystal's structure and ground state.", "r²SCAN puts the magnetic metals Cr, Fe and Co too low in energy beside many of their compounds, so one that has been made can seem unstable, most of all where that element is among its competing phases.", "r²SCAN can give a metal moments that are too large, or that the real one lacks, and can choose the wrong order."], "caution": "Some of these results are doubtful; see the notes after them.", "values": {"sites": {"Mn": {"Vzz_1e21_V_per_m2": 0.29, "asymmetry": 0.0, "Vzz_axis": "along c", "isotope": "55Mn", "quadrupole_coupling_size_MHz": 2.31, "highest_NQR_line_MHz": 0.693}, "Fe": {"Vzz_1e21_V_per_m2": -5.94, "asymmetry": 0.0}, "Si1": {"Vzz_1e21_V_per_m2": -2.61, "asymmetry": 0.0}, "Si2": {"Vzz_1e21_V_per_m2": -3.17, "asymmetry": 0.0}}}, "structure": {"cell": {"a": 2.713, "c": 10.212}, "sites": [["Mn", "1a", 0, 0, 0], ["Fe", "1b", 0, 0, 0.5], ["Si", "2h", 0.5, 0.5, 0.1358], ["Si", "2h", 0.5, 0.5, 0.3656]], "relaxed_in": "r²SCAN", "starting_structure": "a calculated one from the Materials Project"}, "ground_state": {"method": "r²SCAN", "program": "dft", "energy_above_hull_meV_per_atom": 61, "magnetic_order": "ferromagnetic", "kind_of_order_is_decided_in_this_method": false}, "notes_on_the_results": {"notes": ["At Mn, a coarser mesh of k-points changes the gradient by 7%.", "By Löwdin's projections, Mn's d orbitals hold 6.26 electrons, and dxy + dx²−y² − (dxz + dyz)/2 − dz² is −0.08, with z along the axis of Vzz. These counts move charge from anions to cations, so they compare only between sites with like neighbours, and to about 0.03 electron. A positive imbalance makes Vzz more positive, but uneven p orbitals, which aren't counted, often outweigh it.", "At Fe, Si1 and Si2, a coarser mesh of k-points may change the gradient by up to a quarter, or by 0.04 × 10²¹ V/m² where it is small.", "The remaining notes are on the crystal's structure and ground state.", "The magnetic order is undecided, since the lowest states are too close to rank with confidence."]}, "run_times": {"this_property": ["r²SCAN single point with electric field gradients, 2 runs (6 atoms, spin-polarised): 19 s (2,592 k-points) and 35 s (5,292 k-points) on 16 vCPUs (AMD EPYC).", "r²SCAN single point (6 atoms, 1,176 k-points, spin-polarised): 40 s on 4 vCPUs (AMD EPYC).", "Together these used 17 vCPU-minutes."]}}